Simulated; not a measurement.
{"formula": "SrRhSn", "space_group": "P4/nmm", "property": "Mössbauer parameters", "of": {"nucleus": "119Sn"}, "method": {"name": "r²SCAN+rVV10", "program": "dft", "known_error": "In our tests its isomer shifts missed 27 measured ones by 0.12 mm/s on average, and its splittings were typically a quarter off, and too large for tin(II)."}, "notes": ["The parameters are for atoms at rest. Velocities are for the γ ray of 23.87 keV. The splitting has the sign of eQVzz, for the excited level's tabulated quadrupole moment Q of −132 mb (Stone, IAEA, INDC(NDS)-0833, 2021).", "The isomer shift is against CaSnO₃ or SnO₂, from the density at the nucleus by a straight line that is fitted to the measured shifts of 27 sites. How well it ranks similar crystals hasn't been tested.", "Spin–orbit coupling is left out, which can move the gradients at and beside Sn. In our tests it moved some heavy elements' by next to nothing, and Bi's in Bi₂Se₃ by over half."], "caution": "The crystal's structure or ground state is in some doubt; see the notes after the results.", "values": {"sites": {"Sn": {"isomer_shift_mm_per_s": 1.77, "quadrupole_splitting_mm_per_s": 0.21, "Vzz_1e21_V_per_m2": -2.51, "asymmetry": 0, "Vzz_axis": "along c"}}}, "structure": {"origin_choice": 2, "cell": {"a": 4.523, "c": 7.453}, "sites": [["Sr", "2c", 0.25, 0.25, 0.3157], ["Rh", "2a", 0.75, 0.25, 0], ["Sn", "2c", 0.25, 0.25, 0.8089]], "relaxed_in": "r²SCAN+rVV10", "starting_structure": "a guess, made by putting other elements into a structure that a learned potential had relaxed, and scaling its cell"}, "ground_state": {"method": "r²SCAN+rVV10", "program": "dft", "energy_above_hull_meV_per_atom": 17, "magnetic_order": "none"}, "notes_on_the_results": {"notes": ["By Löwdin's projections, Sn's valence shell holds 1.30 s and 2.89 p electrons, of which the p orbital along the axis of Vzz holds 1.02 electrons, and the two across it 0.94 each on average. These counts move charge from anions to cations, so they compare only between sites with like neighbours, and to about 0.03 electron. In our tests an imbalance of under 0.2 electron followed the gradient poorly. In a few test crystals an s electron was worth about +3.6 mm/s of shift, and a p electron −0.4.", "The remaining notes are on the crystal's structure and ground state.", "The crystal's relaxation moved far from the starting structure.", "The crystal's strongest bonds, judged by their lengths, formed layers before its relaxation, and now form a three-dimensional network."]}, "run_times": {"this_property": ["r²SCAN+rVV10 single point with electric field gradients (6 atoms, 2,592 k-points): 11 s on 16 vCPUs (AMD EPYC).", "r²SCAN+rVV10 single point with electric field gradients (6 atoms, 1,210 k-points): 21 s on 4 vCPUs (AMD EPYC).", "r²SCAN+rVV10 single point (6 atoms, 576 k-points): 24 s on 4 vCPUs (AMD EPYC).", "Together these used 5.9 vCPU-minutes."]}}